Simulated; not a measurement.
{"formula": "La2Pd2GeBi", "space_group": "P-6m2", "property": "relaxed structure and formation energy", "method": {"name": "r²SCAN", "program": "our DFT code", "known_error": "On alloys and other crystals with few anions or none in our tests, it missed measured formation enthalpies by 0.05 eV per atom and volumes by 1.5% on average. Its competing phases and elements may have used any of our builds. Put on one zero, their energies agreed within 0.13 meV per atom in nine of ten, but about one magnetic run in fifty ended in another state."}, "notes": ["A learned potential took the relaxation's first steps, and DFT finished it. No distortion of lower symmetry was looked for, except any that an order of spins or orbitals brings, so the crystal may be unstable against one.", "The values with spin–orbit coupling rest on a further run, with no atom moved. All the others leave it out. In our tests on six compounds, our DFT code and VASP differed by 0.01 eV per atom on average in the coupling's effect on the formation energy.", "The hull is built from a list of measured and predicted phases of these elements, in the same method. Most of those were relaxed by a learned potential and then loosely by DFT, which in a few left the potential's cell as it was.", "In our tests the cohesive energies of 22 transition metals missed by 0.4 eV per atom on average, and a compound carries its elements' errors in proportion.", "Without spin–orbit coupling, which lowers free atoms of Tl, Pb, Bi and Po, the cohesive energy is too high.", "The states at the Fermi level are averaged over about 0.1 eV.", "A label such as Pd1 counts that element's sites, in the structure's order.", "Our list of phases has no other structure of this formula, so none was compared."], "values": {"formation_energy_eV_per_atom": -0.98, "energy_above_hull_meV_per_atom": 81, "cohesive_energy_eV_per_atom": 4.68, "band_gap_eV": 0.0, "states_at_fermi_level_per_eV_per_atom": 0.58, "unenhanced_sommerfeld_coefficient_mJ_per_K2_per_mol_of_atoms": 1.36, "density_g_per_cm3": 8.48, "volume_Å3_per_atom": 25.21, "magnetic_order": "none", "formation_energy_with_spin_orbit_eV_per_atom": -0.967, "band_gap_with_spin_orbit_eV": 0.0, "states_at_fermi_level_with_spin_orbit_per_eV_per_atom": 0.57, "dimensions_of_bonding": 3, "is_polar": false, "nearest_neighbours_Å": {"Pd–Bi": 2.62, "Pd–Ge": 2.62, "La–Ge": 3.27}, "neighbours": {"La": "3 Ge at 3.27 Å, 6 Pd (3 at 3.27 and 3 at 3.47 Å), 3 Bi at 3.47 Å and 1 La at 3.92 Å", "Pd1": "3 Bi at 2.62 Å and 6 La at 3.47 Å", "Pd2": "3 Ge at 2.62 Å and 6 La at 3.27 Å", "Ge": "3 Pd at 2.62 Å and 6 La at 3.27 Å", "Bi": "3 Pd at 2.62 Å and 6 La at 3.47 Å"}, "lowest_mixture_of_other_formulas": [{"formula": "LaPdBi", "space_group": "F-43m", "share_of_atoms": 0.5, "formation_energy_eV_per_atom": -1.103, "structure_is_from": "the Materials Project"}, {"formula": "LaPdGe", "space_group": "Pnma", "share_of_atoms": 0.5, "formation_energy_eV_per_atom": -1.019, "structure_is_by_analogy": true}], "energy_above_that_mixture_meV_per_atom": 81}, "structure": {"cell": {"a": 4.541, "c": 8.47}, "sites": [["La", "2g", 0, 0, 0.2688], ["Pd", "1c", "1/3", "2/3", 0], ["Pd", "1f", "2/3", "1/3", 0.5], ["Ge", "1d", "1/3", "2/3", 0.5], ["Bi", "1e", "2/3", "1/3", 0]], "relaxed_in": "r²SCAN", "before_relaxation": {"source": "a calculated one from the Open Quantum Materials Database", "space_group": "P-6m2", "cell": {"a": 4.594, "c": 8.308}, "sites": [["La", "2g", 0, 0, 0.2674], ["Pd", "1c", "1/3", "2/3", 0], ["Pd", "1f", "2/3", "1/3", 0.5], ["Ge", "1d", "1/3", "2/3", 0.5], ["Bi", "1e", "2/3", "1/3", 0]]}}, "notes_on_the_results": {"notes": ["The formation energy is relative to double hcp La, fcc Pd (ferromagnetic in r²SCAN, unlike the real metal; the moments lower that metal by about 10 meV per Pd atom), diamond Ge and rhombohedral Bi.", "No lower state came from starting with parallel spins. The first, coarse run had moments, which died in the relaxation."]}, "run_times": {"relaxation_and_ground_state": ["The learned potential PET-MAD, first guess at the structure, which DFT may not use (6 atoms): 11 s on 4 vCPUs (Intel Xeon).", "Our DFT code, r²SCAN single point, 5 runs (6 atoms): from 8 s (320 k-points, light settings) to 28 s (320 k-points, spin-polarised, light settings) on 4 vCPUs (Intel Xeon), summing to 78 s.", "Our DFT code, r²SCAN relaxation, 2 runs (6 atoms, 320 k-points, spin-polarised): 17 s (6 steps) and 26 s (7 steps) on 16 vCPUs (Intel Xeon).", "Our DFT code, r²SCAN single point with band energies (6 atoms, 405 k-points, bands at 147 k-points): 29 s on 4 vCPUs (Intel Xeon).", "Our DFT code, r²SCAN single point with density of states (6 atoms, 196 k-points, 1,568-point k-mesh for the density of states): 19 s on 4 vCPUs (Intel Xeon).", "Our DFT code, r²SCAN+SOC single point with density of states (6 atoms, 196 k-points, 1,568-point k-mesh for the density of states): 32 s on 16 vCPUs (Intel Xeon).", "Together these used 29 vCPU-minutes."]}}